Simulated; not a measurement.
{"subject": "A step of wet etching: the Si–O bond of Si(NH₂)₃–OSiH₃, attacked in water by HF₂⁻ with NH₄⁺, with 3 further water molecules", "context": "The cluster is a free molecule that stands for one site of silicon oxynitride, with no lattice to hold it. The etchant is met in buffered HF. Clusters and etchants are crossed systematically, so this needn't be a workable etch, and one step's rate isn't a film's etch rate.", "cluster_smiles": "N[Si:1](N)(N)[O:2][SiH3]", "etchant_smiles": "[F-:3].F.[NH4+]", "numbered_atoms": "1 is the centre, 2 leaves it, and 3 or an atom like it attacks. Protons on N, O, S and halogens are free to move, so the names are of the starting forms.", "total_charge": 0, "method": {"search": "A learned potential (OrbMol-v2), with a correction for the solvent that we fitted to DFT, searched at random for the complexes, intermediates and saddles, with protons passing directly or by way of the other molecules. It kept only paths on which the named etchant breaks the named bond, though a water may bind the centre too, and which leave the cluster's other bonds whole. So an attack by another of the molecules, on another bond or on a capping group may be faster. Most of that search ran on a quicker network that we taught to copy the potential, which then refined the lowest. All structures are closed shells, so no path by way of radicals, or of the solid's own electrons and holes, was searched.", "structures_and_vibrations": "B3LYP-D4 in PySCF, in a C-PCM continuum of water with SMD's radii (but at least 2 Å for metals), then converged the lowest candidates, followed each saddle downhill to both its ends by relaxations in short steps, and gave the vibrations, by differences of its forces. Its basis is def2-SVP on H to F, and def2-TZVP on heavier atoms without the main groups' f functions, with diffuse functions on N, chalcogens and halogens. Every structure, vibration and energy here is from DFT or beyond. ", "energies": "Final energies are single points by PySCF, in the def2-TZVPD basis with density fitting, in SMD's continuum of water at 25 °C, with SMD18's radii for Br and I and at least 2 Å for each metal. Elements past Kr have def2's scalar-relativistic core potentials, and there is no other relativity, no spin–orbit coupling and no counterpoise correction. The second continuum is C-PCM, with 1.2 times the van der Waals radii (1.32 Å for H, and at least 2.4 Å for metals) and no surface tensions. The values in a vacuum are on the same structures. There most ions with two or more negative charges don't bind their last electrons, which only the basis holds in. CCSD(T) is a composite estimate of its basis limit in a vacuum, with ωB97M-V's solvation energy added: Hartree–Fock in quadruple zeta, MP2's correlation extrapolated from triple and quadruple zeta (both by PySCF), and Psi4's DLPNO-CCSD(T) less its local MP2 in triple zeta, with its normal cut-offs, but for a tight one on pairs and looser ones on triples. The bases are jun-cc-pV(n+d)Z for H, B to F and Al to Cl, cc-pwCVnZ for the d block, and aug-cc-pwCVnZ less its highest diffuse shell for the heavier p block, with core potentials from Cu on. The d block's outer cores and the heavier p block's d shells are correlated, and other cores are frozen. On 14 small reactions of ours, the local approximation was 0.014 eV (0.6% of their mean size) from canonical CCSD(T) on average, and at most 0.04 eV (3%), and bound every complex a little too weakly.", "charges_and_bond_orders": "Charges, Wiberg's bond orders (both in intrinsic atomic orbitals) and frontier levels are ωB97M-V's in SMD. Atoms are numbered by their lines in that point's own structure, and angles are in degrees.", "free_energies": "A free energy adds to each method's energy the zero-point and thermal terms of a rigid rotor and harmonic oscillator, with Grimme's free-rotor entropy for soft modes, at 1 mol/L. Each state is the lowest arrangement that was found for it, with no symmetry number or entropy of conformers, so values are for one bond. Changes of conformer and of hydrogen bonds, the moves of protons away from an intermediate's centre or within the reactants' and products' complexes, and a metal's uptake of water are all taken to be fast.", "barriers_and_rates": "The barrier is the largest rise in free energy along the path, from the separate reactants, their complex, or any intermediate that is reached before that rise's top. B3LYP-D4, with estimated thermal terms, judges which minima off the path are so reached. But where such a minimum seemed deep enough to raise the barrier, and its way in lay within about 30 kJ/mol of that top, ωB97M-V at 25 °C settles it for all methods. Every method's barrier is along the path that is lowest by ωB97M-V, which needn't be its own lowest. Rates are Eyring's, with no tunnelling or recrossing. The continuum is that of pure water at 25 °C at every temperature, which is a rough stand-in for a hot or concentrated bath, and its own entropy is counted in the energy. Bringing molecules together costs a gas's entropy here, so a barrier from the separate reactants probably grows too fast with temperature, by roughly 15 kJ/mol in 100 K, and these rates give no reliable activation energy."}, "known_errors": "These calculations missed their check against measurements, in every method. On 31 measured rates of molecules in water, ωB97M-V's barriers are 13 kJ/mol (17%) off on average, which is over a hundredfold in rate. It orders 49 of 53 clearly different pairs of molecules' rates rightly, but its differences are about as far off as the measured ones are large. Against 19 etch rates of Si, Ge and their compounds, each taken as one site's barrier, it's 27 kJ/mol (30%) off, and orders only 16 of 21 clear pairs rightly, so it doesn't predict selectivities. Its 22 activation energies are 30 kJ/mol (51%) too low on average. No molecule tested an oxidation, fluoride's attack on Si, or any bond of Si or Ge but Si–O, and nothing tested HfO₂, ZrO₂, a low-k film or any III–V compound but AlN. For Si–O bonds, ωB97M-V's barriers are 13 kJ/mol (19%) too high on average for four methylsiloxanes with H₃O⁺ and OH⁻, but 30 (30%) too low against six etch rates of silica. In our own tests, three new searches in place of the one, with an earlier and less thorough way of following them up, moved 102 barriers by 4 kJ/mol (6%) on average, 13 of them by over 10, and by at most 26. Converging and vibrating the structures again in a triple-zeta basis on every atom moved 21 smaller cases' barriers by 1.2 kJ/mol (1.4%) on average, and by at most 4. The forces leave out the grid's response. Adding it, on a finer grid, moved 34 structures' free energies by 0.3 kJ/mol on average (0.4% of a typical barrier), and by at most 3.", "separate_reactants": {"about": "The zero of every level is the cluster alone at 1 mol/L, and the etchant together with its waters at 1 mol/L, each in the continuum. That leaves out the coming together of HF₂⁻ and NH₄⁺ from a dilute bath, whose free energy is +11 kJ/mol by ωB97M-V at 1 mol/L, from three waters round each.", "cluster": {"centre": "Si2", "centre's_charge": 1.79, "centre's_neighbours": [{"atoms": "Si2–O5", "group": "O(Si), which leaves", "length_ang": 1.659, "bond_order": 0.67, "charge": -1.03, "hydrogen_bonds_accepted": 0}, {"atoms": "Si2–N1", "group": "NH₂", "length_ang": 1.719, "bond_order": 0.79, "charge": -1.06, "hydrogen_bonds_accepted": 0, "angle_from_the_leaving_atom": 104}, {"atoms": "Si2–N3", "group": "NH₂", "length_ang": 1.704, "bond_order": 0.83, "charge": -1.06, "hydrogen_bonds_accepted": 0, "angle_from_the_leaving_atom": 118}, {"atoms": "Si2–N4", "group": "NH₂", "length_ang": 1.715, "bond_order": 0.81, "charge": -1.06, "hydrogen_bonds_accepted": 0, "angle_from_the_leaving_atom": 103}], "highest_filled_eV": -9.337, "lowest_empty_eV": 0.83}, "etchant_with_its_waters": {"molecules": "HF₂⁻ + NH₄⁺ + 3 H₂O", "highest_filled_eV": -11.541}}, "mechanism": "associative: the centre takes a new group, and the bond breaks afterwards", "lowest_path_found": [{"point": "the reactants' complex", "molecules": "Si₂H₁₀N₃O⁺ + 2 F⁻ + NH₄⁺ + 3 H₂O", "free_energy_at_25_C_kJ_per_mol": {"ωB97M-V": 20.1, "PBE0-D3(BJ)": 10.1, "r²SCAN-D4": 10.4, "LC-ωPBE-D3(BJ)": 15.1, "ωB97M-V in C-PCM": 27.9}, "energy_without_thermal_terms_by_ωB97M-V_kJ_per_mol": -52.7, "centre": "Si2", "centre's_charge": 1.83, "centre's_neighbours": [{"atoms": "Si2–O5", "group": "O(Si), which leaves", "length_ang": 1.627, "bond_order": 0.74, "charge": -1.01, "hydrogen_bonds_accepted": 0}, {"atoms": "Si2–N1", "group": "NH₃", "length_ang": 1.817, "bond_order": 0.57, "charge": -0.84, "hydrogen_bonds_accepted": 0, "angle_from_the_leaving_atom": 101}, {"atoms": "Si2–N3", "group": "NH₂", "length_ang": 1.682, "bond_order": 0.89, "charge": -1.05, "hydrogen_bonds_accepted": 0, "angle_from_the_leaving_atom": 110}, {"atoms": "Si2–N4", "group": "NH₂", "length_ang": 1.704, "bond_order": 0.84, "charge": -1.02, "hydrogen_bonds_accepted": 1, "angle_from_the_leaving_atom": 118}]}, {"point": "saddle 1", "what": "Between the two ends of its descents, Si2–F7 forms.", "unstable_mode_per_cm": "93i", "that_mode_mostly_changes": ["Si2–F7"], "free_energy_at_25_C_kJ_per_mol": {"ωB97M-V": 22.2, "PBE0-D3(BJ)": 21.4, "r²SCAN-D4": 14.8, "LC-ωPBE-D3(BJ)": 18.6, "ωB97M-V in C-PCM": 38.7}, "energy_without_thermal_terms_by_ωB97M-V_kJ_per_mol": -46.1, "centre": "Si2", "centre's_charge": 1.81, "centre's_neighbours": [{"atoms": "Si2–O5", "group": "O(Si), which leaves", "length_ang": 1.649, "bond_order": 0.7, "charge": -1.02, "hydrogen_bonds_accepted": 0}, {"atoms": "Si2–N1", "group": "NH₃", "length_ang": 1.838, "bond_order": 0.56, "charge": -0.8, "hydrogen_bonds_accepted": 0, "angle_from_the_leaving_atom": 100}, {"atoms": "Si2–N3", "group": "NH₂", "length_ang": 1.691, "bond_order": 0.87, "charge": -1.04, "hydrogen_bonds_accepted": 0, "angle_from_the_leaving_atom": 103}, {"atoms": "Si2–N4", "group": "NH₂", "length_ang": 1.716, "bond_order": 0.8, "charge": -1.01, "hydrogen_bonds_accepted": 1, "angle_from_the_leaving_atom": 103}, {"atoms": "Si2–F7", "group": "F", "length_ang": 2.462, "bond_order": 0.13, "charge": -0.66, "hydrogen_bonds_accepted": 3, "angle_from_the_leaving_atom": 176}], "other_imaginary_modes_counted_as_real_per_cm": ["28i"]}, {"point": "intermediate 1", "what": "an adduct", "molecules": "Si₂H₁₀N₃OF + F⁻ + NH₄⁺ + 3 H₂O", "free_energy_at_25_C_kJ_per_mol": {"ωB97M-V": -37.3, "PBE0-D3(BJ)": -36.0, "r²SCAN-D4": -42.5, "LC-ωPBE-D3(BJ)": -37.5, "ωB97M-V in C-PCM": -30.9}, "energy_without_thermal_terms_by_ωB97M-V_kJ_per_mol": -107.1, "centre": "Si2", "centre's_charge": 1.8, "centre's_neighbours": [{"atoms": "Si2–O5", "group": "O(Si), which leaves", "length_ang": 1.683, "bond_order": 0.65, "charge": -1.03, "hydrogen_bonds_accepted": 0}, {"atoms": "Si2–N1", "group": "NH₃", "length_ang": 1.978, "bond_order": 0.42, "charge": -0.78, "hydrogen_bonds_accepted": 0, "angle_from_the_leaving_atom": 87}, {"atoms": "Si2–N3", "group": "NH₂", "length_ang": 1.715, "bond_order": 0.82, "charge": -1.05, "hydrogen_bonds_accepted": 0, "angle_from_the_leaving_atom": 120}, {"atoms": "Si2–N4", "group": "NH₂", "length_ang": 1.755, "bond_order": 0.72, "charge": -1.02, "hydrogen_bonds_accepted": 1, "angle_from_the_leaving_atom": 117}, {"atoms": "Si2–F7", "group": "F", "length_ang": 1.729, "bond_order": 0.47, "charge": -0.65, "hydrogen_bonds_accepted": 0, "angle_from_the_leaving_atom": 92}]}, {"point": "saddle 2", "what": "Between the two ends of its descents, H24 moves from N9 to N4.", "unstable_mode_per_cm": "1078i", "that_mode_mostly_changes": ["N9–H24", "N4–H24"], "free_energy_at_25_C_kJ_per_mol": {"ωB97M-V": -21.0, "PBE0-D3(BJ)": -26.5, "r²SCAN-D4": -35.0, "LC-ωPBE-D3(BJ)": -24.0, "ωB97M-V in C-PCM": -16.5}, "energy_without_thermal_terms_by_ωB97M-V_kJ_per_mol": -83.8, "centre": "Si2", "centre's_charge": 1.82, "centre's_neighbours": [{"atoms": "Si2–O5", "group": "O(Si), which leaves", "length_ang": 1.67, "bond_order": 0.67, "charge": -1.02, "hydrogen_bonds_accepted": 0}, {"atoms": "Si2–N1", "group": "NH₃", "length_ang": 1.967, "bond_order": 0.44, "charge": -0.78, "hydrogen_bonds_accepted": 0, "angle_from_the_leaving_atom": 87}, {"atoms": "Si2–N3", "group": "NH₂", "length_ang": 1.705, "bond_order": 0.86, "charge": -1.04, "hydrogen_bonds_accepted": 0, "angle_from_the_leaving_atom": 124}, {"atoms": "Si2–N4", "group": "NH₃", "length_ang": 1.803, "bond_order": 0.61, "charge": -0.9, "hydrogen_bonds_accepted": 0, "angle_from_the_leaving_atom": 115}, {"atoms": "Si2–F7", "group": "F", "length_ang": 1.719, "bond_order": 0.49, "charge": -0.64, "hydrogen_bonds_accepted": 0, "angle_from_the_leaving_atom": 93}], "other_changing_bonds": [{"atoms": "N4–H24", "length_ang": 1.277, "bond_order": 0.46}, {"atoms": "N9–H24", "length_ang": 1.332, "bond_order": 0.41}]}, {"point": "intermediate 2", "what": "an adduct", "molecules": "Si₂H₁₁N₃OF⁺ + F⁻ + NH₃ + 3 H₂O", "free_energy_at_25_C_kJ_per_mol": {"ωB97M-V": -25.4, "PBE0-D3(BJ)": -27.3, "r²SCAN-D4": -32.3, "LC-ωPBE-D3(BJ)": -26.9, "ωB97M-V in C-PCM": -17.4}, "energy_without_thermal_terms_by_ωB97M-V_kJ_per_mol": -102.8, "centre": "Si2", "centre's_charge": 1.83, "centre's_neighbours": [{"atoms": "Si2–O5", "group": "O(Si), which leaves", "length_ang": 1.658, "bond_order": 0.7, "charge": -1.01, "hydrogen_bonds_accepted": 0}, {"atoms": "Si2–N1", "group": "NH₂", "length_ang": 1.715, "bond_order": 0.83, "charge": -1.01, "hydrogen_bonds_accepted": 1, "angle_from_the_leaving_atom": 128}, {"atoms": "Si2–N3", "group": "NH₃", "length_ang": 1.951, "bond_order": 0.46, "charge": -0.78, "hydrogen_bonds_accepted": 0, "angle_from_the_leaving_atom": 88}, {"atoms": "Si2–N4", "group": "NH₃", "length_ang": 1.84, "bond_order": 0.56, "charge": -0.82, "hydrogen_bonds_accepted": 0, "angle_from_the_leaving_atom": 113}, {"atoms": "Si2–F8", "group": "F", "length_ang": 1.708, "bond_order": 0.5, "charge": -0.64, "hydrogen_bonds_accepted": 0, "angle_from_the_leaving_atom": 93}]}, {"point": "saddle 3", "what": "Between the two ends of its descents, Si2–O11 forms and H29 moves from O11 to N9.", "unstable_mode_per_cm": "83i", "that_mode_mostly_changes": ["Si2–O11"], "free_energy_at_25_C_kJ_per_mol": {"ωB97M-V": 8.1, "PBE0-D3(BJ)": 11.1, "r²SCAN-D4": 2.8, "LC-ωPBE-D3(BJ)": 9.3, "ωB97M-V in C-PCM": 17.8}, "energy_without_thermal_terms_by_ωB97M-V_kJ_per_mol": -71.8, "centre": "Si2", "centre's_charge": 1.82, "centre's_neighbours": [{"atoms": "Si2–O5", "group": "O(Si), which leaves", "length_ang": 1.681, "bond_order": 0.67, "charge": -1.02, "hydrogen_bonds_accepted": 0}, {"atoms": "Si2–N1", "group": "NH₂", "length_ang": 1.744, "bond_order": 0.74, "charge": -1.02, "hydrogen_bonds_accepted": 1, "angle_from_the_leaving_atom": 110}, {"atoms": "Si2–N3", "group": "NH₃", "length_ang": 1.919, "bond_order": 0.49, "charge": -0.77, "hydrogen_bonds_accepted": 0, "angle_from_the_leaving_atom": 87}, {"atoms": "Si2–N4", "group": "NH₃", "length_ang": 1.905, "bond_order": 0.51, "charge": -0.77, "hydrogen_bonds_accepted": 0, "angle_from_the_leaving_atom": 151}, {"atoms": "Si2–F8", "group": "F", "length_ang": 1.686, "bond_order": 0.53, "charge": -0.62, "hydrogen_bonds_accepted": 0, "angle_from_the_leaving_atom": 93}, {"atoms": "Si2–O11", "group": "OH₂", "length_ang": 2.655, "bond_order": 0.11, "charge": -0.8, "hydrogen_bonds_accepted": 0, "angle_from_the_leaving_atom": 79}]}, {"point": "intermediate 3", "what": "an adduct", "molecules": "Si₂H₁₂N₃O₂F + F⁻ + NH₄⁺ + 2 H₂O", "free_energy_at_25_C_kJ_per_mol": {"ωB97M-V": -38.9, "PBE0-D3(BJ)": -39.8, "r²SCAN-D4": -51.4, "LC-ωPBE-D3(BJ)": -44.4, "ωB97M-V in C-PCM": -28.5}, "energy_without_thermal_terms_by_ωB97M-V_kJ_per_mol": -125.1, "centre": "Si2", "centre's_charge": 1.79, "centre's_neighbours": [{"atoms": "Si2–O5", "group": "O(Si), which leaves", "length_ang": 1.75, "bond_order": 0.56, "charge": -1.04, "hydrogen_bonds_accepted": 0}, {"atoms": "Si2–N1", "group": "NH₂", "length_ang": 1.816, "bond_order": 0.63, "charge": -0.98, "hydrogen_bonds_accepted": 1, "angle_from_the_leaving_atom": 90}, {"atoms": "Si2–N3", "group": "NH₃", "length_ang": 1.986, "bond_order": 0.42, "charge": -0.75, "hydrogen_bonds_accepted": 0, "angle_from_the_leaving_atom": 89}, {"atoms": "Si2–N4", "group": "NH₃", "length_ang": 1.952, "bond_order": 0.46, "charge": -0.76, "hydrogen_bonds_accepted": 0, "angle_from_the_leaving_atom": 91}, {"atoms": "Si2–F8", "group": "F", "length_ang": 1.746, "bond_order": 0.47, "charge": -0.65, "hydrogen_bonds_accepted": 0, "angle_from_the_leaving_atom": 89}, {"atoms": "Si2–O11", "group": "OH", "length_ang": 1.756, "bond_order": 0.57, "charge": -0.91, "hydrogen_bonds_accepted": 1, "angle_from_the_leaving_atom": 177}]}, {"point": "saddle 4", "what": "Between the two ends of its descents, Si2–O5 breaks and H26 moves from F7 to O5.", "unstable_mode_per_cm": "53i", "that_mode_mostly_changes": ["Si2–O5"], "free_energy_at_25_C_kJ_per_mol": {"ωB97M-V": 12.0, "PBE0-D3(BJ)": 15.2, "r²SCAN-D4": 5.3, "LC-ωPBE-D3(BJ)": 12.2, "ωB97M-V in C-PCM": 22.6}, "energy_without_thermal_terms_by_ωB97M-V_kJ_per_mol": -57.0, "centre": "Si2", "centre's_charge": 1.84, "centre's_neighbours": [{"atoms": "Si2–O5", "group": "OH(Si), which leaves", "length_ang": 2.812, "bond_order": 0.07, "charge": -0.92, "hydrogen_bonds_accepted": 0}, {"atoms": "Si2–N1", "group": "NH₂", "length_ang": 1.739, "bond_order": 0.74, "charge": -1.02, "hydrogen_bonds_accepted": 1, "angle_from_the_leaving_atom": 171}, {"atoms": "Si2–N3", "group": "NH₃", "length_ang": 1.911, "bond_order": 0.51, "charge": -0.78, "hydrogen_bonds_accepted": 0, "angle_from_the_leaving_atom": 86}, {"atoms": "Si2–N4", "group": "NH₃", "length_ang": 1.941, "bond_order": 0.46, "charge": -0.75, "hydrogen_bonds_accepted": 0, "angle_from_the_leaving_atom": 73}, {"atoms": "Si2–F8", "group": "F", "length_ang": 1.674, "bond_order": 0.54, "charge": -0.61, "hydrogen_bonds_accepted": 0, "angle_from_the_leaving_atom": 74}, {"atoms": "Si2–O11", "group": "OH", "length_ang": 1.665, "bond_order": 0.73, "charge": -0.96, "hydrogen_bonds_accepted": 0, "angle_from_the_leaving_atom": 78}], "other_imaginary_modes_counted_as_real_per_cm": ["7i"]}, {"point": "the products' complex", "molecules": "SiH₉N₃OF⁺ + SiH₄O + F⁻ + NH₃ + 2 H₂O", "free_energy_at_25_C_kJ_per_mol": {"ωB97M-V": -31.0, "PBE0-D3(BJ)": -30.4, "r²SCAN-D4": -40.3, "LC-ωPBE-D3(BJ)": -30.4, "ωB97M-V in C-PCM": -23.5}, "energy_without_thermal_terms_by_ωB97M-V_kJ_per_mol": -107.2, "centre": "Si2", "centre's_charge": 1.84, "centre's_neighbours": [{"atoms": "Si2–O5", "group": "OH(Si), which leaves", "length_ang": 3.821, "bond_order": 0, "charge": -0.94, "hydrogen_bonds_accepted": 1}, {"atoms": "Si2–N1", "group": "NH₂", "length_ang": 1.702, "bond_order": 0.86, "charge": -1.05, "hydrogen_bonds_accepted": 0}, {"atoms": "Si2–N3", "group": "NH₃", "length_ang": 1.949, "bond_order": 0.46, "charge": -0.77, "hydrogen_bonds_accepted": 0}, {"atoms": "Si2–N4", "group": "NH₃", "length_ang": 1.938, "bond_order": 0.46, "charge": -0.77, "hydrogen_bonds_accepted": 0}, {"atoms": "Si2–F8", "group": "F", "length_ang": 1.651, "bond_order": 0.56, "charge": -0.61, "hydrogen_bonds_accepted": 0}, {"atoms": "Si2–O11", "group": "OH", "length_ang": 1.642, "bond_order": 0.75, "charge": -0.96, "hydrogen_bonds_accepted": 0}]}], "other_minima": [{"point": "intermediate 4", "what": "an adduct", "molecules": "Si₂H₁₃N₃O₂F⁺ + F⁻ + NH₃ + 2 H₂O", "free_energy_at_25_C_kJ_per_mol": {"ωB97M-V": -83.8, "PBE0-D3(BJ)": -78.7, "r²SCAN-D4": -91.2, "LC-ωPBE-D3(BJ)": -87.5, "ωB97M-V in C-PCM": -71.3}, "energy_without_thermal_terms_by_ωB97M-V_kJ_per_mol": -168.2, "centre": "Si2", "centre's_charge": 1.81, "centre's_neighbours": [{"atoms": "Si2–O5", "group": "O(Si), which leaves", "length_ang": 1.719, "bond_order": 0.6, "charge": -1.03, "hydrogen_bonds_accepted": 0}, {"atoms": "Si2–N1", "group": "NH₃", "length_ang": 1.94, "bond_order": 0.47, "charge": -0.77, "hydrogen_bonds_accepted": 0, "angle_from_the_leaving_atom": 91}, {"atoms": "Si2–N3", "group": "NH₃", "length_ang": 1.957, "bond_order": 0.47, "charge": -0.77, "hydrogen_bonds_accepted": 0, "angle_from_the_leaving_atom": 176}, {"atoms": "Si2–N4", "group": "NH₃", "length_ang": 1.963, "bond_order": 0.44, "charge": -0.75, "hydrogen_bonds_accepted": 0, "angle_from_the_leaving_atom": 90}, {"atoms": "Si2–F8", "group": "F", "length_ang": 1.722, "bond_order": 0.48, "charge": -0.64, "hydrogen_bonds_accepted": 0, "angle_from_the_leaving_atom": 92}, {"atoms": "Si2–O11", "group": "OH", "length_ang": 1.704, "bond_order": 0.63, "charge": -0.94, "hydrogen_bonds_accepted": 1, "angle_from_the_leaving_atom": 96}]}], "net_reaction": {"about": "That bond's reaction with the neutral reagent, between separate molecules in the continuum with no explicit water, each at 1 mol/L but for water, which is pure. Against eight measured equilibria, ωB97M-V's net reactions are 28 kJ/mol (109%) too favourable for the four in which HF replaces a borate's OH, and 6 (47%) off on average for the rest. Against the NBS tables (Wagman et al., J. Phys. Chem. Ref. Data 11, Suppl. 2, 1982), ωB97M-V in SMD hydrates a lone HF 14 kJ/mol (43%) too weakly, and a water 4 kJ/mol (16%) too strongly, which by itself makes the side with HF too high.", "smiles": "F + N[Si](N)(N)O[SiH3] >> N[Si](N)(N)F + O[SiH3]", "free_energy_at_25_C_kJ_per_mol": {"ωB97M-V": -39.3, "PBE0-D3(BJ)": -36.9, "r²SCAN-D4": -40.5, "LC-ωPBE-D3(BJ)": -37.2, "CCSD(T)": -36.2, "ωB97M-V in C-PCM": -35.8}, "energy_without_thermal_terms_by_ωB97M-V_kJ_per_mol": -28.2}, "other_saddles_or_held_points": {"about": "These are the structures' own B3LYP-D4 energies, with no thermal terms, above the reactants' complex. None is on the paths above.", "list": [{"between": ["intermediate 4", "intermediate 3"], "is_a_saddle": true, "energy_kJ_per_mol": -20.1, "changing_bonds_ang": ["N–H 1.35", "O–H 1.17"]}, {"between": ["intermediate 4", "an adduct"], "is_a_saddle": true, "energy_kJ_per_mol": 3.9, "changing_bonds_ang": ["N–H 1.25", "N–H 1.49", "O–H 1.27", "O–H 1.08"]}, {"between": ["the products' complex", "intermediate 4"], "is_a_saddle": true, "energy_kJ_per_mol": 35.2, "changing_bonds_ang": ["Si–O 2.91"]}, {"between": ["intermediate 3", "an adduct"], "is_a_saddle": true, "energy_kJ_per_mol": 50.6, "changing_bonds_ang": ["F–H 2.25"]}]}, "starts_in_the_search": 9864, "series": ["Si–OSiH₃, with OH or NH₂ on the centre, in which what changes is the number of NH₂ groups on the centre", "Si(NH₂)₃ bound to SiH₃ through a bridge, in which what changes is the bridge", "Si(NH₂)₃–OSiH₃ with each etchant"], "structures_ang": {"the separate cluster": ["N 0.515 0.556 1.552", "Si 0.456 -0.465 0.170", "N 1.905 -0.155 -0.669", "N 0.337 -2.172 0.287", "O -0.969 -0.055 -0.574", "Si -1.861 1.277 -0.934", "H 1.341 0.540 2.148", "H -0.322 0.682 2.118", "H 2.292 0.783 -0.733", "H 2.198 -0.735 -1.451", "H 1.093 -2.695 0.724", "H -0.562 -2.594 0.513", "H -2.486 1.834 0.292", "H -1.013 2.325 -1.558", "H -2.925 0.875 -1.884"], "the reactants' complex": ["N 1.315 0.713 -0.675", "Si -0.430 0.559 -1.160", "N -1.287 -0.539 -0.216", "N -1.069 2.125 -0.954", "O -0.281 -0.015 -2.675", "Si -0.839 -0.975 -3.893", "F 2.016 -1.696 0.175", "F 1.788 1.890 1.696", "N 1.366 -0.603 2.542", "O -1.456 0.060 2.846", "O -0.720 2.534 1.956", "O 0.125 -3.293 -0.605", "H 1.692 -0.256 -0.450", "H 1.480 1.278 0.204", "H -1.548 -0.312 0.743", "H -1.070 -1.534 -0.312", "H -2.063 2.258 -1.147", "H -0.543 2.923 -1.310", "H -2.314 -0.864 -3.994", "H -0.210 -0.523 -5.154", "H -0.465 -2.384 -3.622", "H 1.906 1.114 -1.413", "H 0.349 -0.618 2.738", "H 1.595 -1.168 1.683", "H 1.629 0.399 2.339", "H 1.883 -0.958 3.351", "H -1.258 1.000 2.597", "H -1.955 0.109 3.675", "H 0.262 2.360 1.925", "H -0.976 2.486 1.008", "H 0.197 -3.370 -1.567", "H 0.880 -2.699 -0.333"], "saddle 1": ["N 0.283 1.510 0.035", "Si -0.707 0.363 -1.005", "N -2.353 0.690 -0.800", "N 0.033 -1.185 -1.054", "O -0.388 0.980 -2.500", "Si 0.660 1.083 -3.758", "F -1.077 -0.453 1.289", "F 2.606 0.685 1.084", "N 1.274 -1.148 2.386", "O -1.373 1.813 2.545", "O 2.920 -0.873 -1.031", "O -2.785 -2.458 1.238", "H -0.240 1.812 0.874", "H 0.498 2.362 -0.496", "H -2.890 0.315 -0.025", "H -2.924 0.938 -1.604", "H -0.059 -1.675 -1.944", "H -0.167 -1.824 -0.288", "H 1.087 -0.272 -4.187", "H -0.030 1.763 -4.879", "H 1.855 1.868 -3.363", "H 1.211 1.142 0.393", "H 1.299 -1.053 3.406", "H 1.570 -2.095 2.134", "H 0.302 -0.970 2.030", "H 1.912 -0.429 1.927", "H -1.345 0.882 2.206", "H -0.791 1.818 3.318", "H 2.942 -0.272 -0.246", "H 1.955 -1.056 -1.110", "H -2.154 -1.697 1.289", "H -3.123 -2.563 2.139"], "intermediate 1": ["N 1.110 -0.005 -0.077", "Si -0.182 1.492 -0.112", "N -0.114 1.548 1.600", "N -1.301 0.455 -0.979", "O 0.947 2.338 -1.029", "Si 0.929 3.805 -1.762", "F -1.306 2.806 -0.149", "F 0.210 -2.229 1.544", "N -2.218 -1.265 1.108", "O 0.630 -1.635 -2.562", "O 1.310 -0.791 3.446", "O 0.357 -3.597 -0.665", "H 0.815 -0.797 0.518", "H 2.020 0.309 0.270", "H -0.682 2.199 2.132", "H 0.387 0.891 2.193", "H -2.075 0.932 -1.439", "H -0.913 -0.239 -1.619", "H -0.169 3.914 -2.756", "H 2.222 3.959 -2.474", "H 0.799 4.915 -0.783", "H 0.924 -1.366 2.736", "H -2.887 -1.982 0.812", "H -2.012 -0.598 0.307", "H -1.298 -1.710 1.380", "H -2.610 -0.748 1.901", "H 1.252 -1.945 -3.236", "H 0.533 -2.392 -1.932", "H 2.230 -0.653 3.178", "H 1.263 -0.395 -1.016", "H -0.464 -4.105 -0.736", "H 0.292 -3.112 0.204"], "saddle 2": ["N 1.210 0.035 0.014", "Si -0.111 1.492 -0.038", "N -0.056 1.577 1.663", "N -1.236 0.358 -0.875", "O 0.939 2.305 -1.051", "Si 0.897 3.754 -1.827", "F -1.287 2.743 -0.118", "F 0.440 -2.211 1.530", "N -2.153 -1.318 0.896", "O 0.465 -1.530 -2.489", "O 1.151 -0.712 3.542", "O 0.357 -3.569 -0.667", "H 0.924 -0.791 0.577", "H 2.092 0.373 0.408", "H -0.660 2.211 2.177", "H 0.441 0.928 2.270", "H -2.016 0.838 -1.330", "H -0.788 -0.249 -1.576", "H -0.227 3.820 -2.794", "H 2.174 3.887 -2.571", "H 0.782 4.883 -0.871", "H 0.907 -1.321 2.794", "H -2.746 -2.056 0.509", "H -1.740 -0.449 -0.023", "H -1.293 -1.747 1.280", "H -2.667 -0.867 1.656", "H 0.363 -1.872 -3.389", "H 0.403 -2.320 -1.895", "H 2.117 -0.745 3.586", "H 1.425 -0.311 -0.927", "H -0.482 -4.053 -0.671", "H 0.377 -3.084 0.208"], "intermediate 2": ["N 0.465 -1.444 -2.463", "Si 0.875 -0.601 -1.028", "N -0.700 -1.336 -0.143", "N 0.144 1.064 -0.745", "O 1.778 -1.150 0.250", "Si 3.351 -1.017 0.724", "F -2.559 0.659 -0.989", "F 2.216 0.149 -1.774", "N 0.794 1.887 1.868", "O -1.880 0.142 -3.503", "O -1.106 -0.469 2.662", "O -3.012 1.111 1.507", "H 0.403 2.781 2.172", "H -0.126 -2.272 -2.454", "H -0.730 -2.358 -0.205", "H -1.577 -0.966 -0.540", "H 0.385 1.419 0.240", "H -0.897 1.069 -0.833", "H 3.473 -1.726 2.020", "H 3.732 0.404 0.911", "H 4.263 -1.646 -0.262", "H 0.518 1.758 -1.400", "H 1.798 1.925 2.055", "H 1.138 -1.483 -3.225", "H -1.560 -1.116 3.221", "H 0.397 1.164 2.474", "H -2.222 0.366 -2.601", "H -1.065 -0.364 -3.305", "H -1.824 0.122 2.316", "H -0.728 -1.107 0.866", "H -2.862 0.976 0.526", "H -2.880 2.059 1.659"], "saddle 3": ["N 1.028 -0.590 -2.422", "Si 1.117 -0.223 -0.719", "N -0.577 -1.011 -0.282", "N 0.230 1.463 -0.719", "O 1.824 -1.507 0.104", "Si 3.350 -1.886 0.573", "F -2.407 0.838 -1.184", "F 2.538 0.685 -0.675", "N -1.480 0.274 3.001", "O -1.381 0.430 -3.620", "O 0.929 0.638 1.785", "O -3.670 1.345 1.026", "H -1.539 0.777 3.889", "H 0.881 -1.575 -2.647", "H -0.623 -1.968 -0.646", "H -1.397 -0.485 -0.651", "H 0.366 1.936 0.179", "H -0.795 1.402 -0.901", "H 3.323 -3.275 1.092", "H 3.817 -0.982 1.656", "H 4.309 -1.815 -0.558", "H 0.634 2.067 -1.441", "H -1.708 -0.702 3.206", "H 1.824 -0.265 -2.972", "H 1.603 0.200 2.324", "H -2.233 0.636 2.401", "H -1.877 0.613 -2.787", "H -0.515 0.094 -3.280", "H 0.054 0.486 2.272", "H -0.700 -1.090 0.731", "H -3.199 1.182 0.162", "H -3.726 2.308 1.103"], "intermediate 3": ["N -1.105 0.427 0.615", "Si 0.016 -0.994 0.776", "N -0.682 -1.475 2.572", "N 0.823 -0.669 -0.972", "O 1.206 0.028 1.550", "Si 2.694 -0.263 2.140", "F -0.773 0.087 -3.133", "F 1.104 -2.349 0.941", "N 0.105 2.646 -0.412", "O -2.738 -1.257 -2.043", "O -1.161 -2.077 0.048", "O -0.179 2.544 -3.234", "H -1.986 0.207 0.149", "H -1.353 0.841 1.515", "H -0.556 -0.726 3.258", "H -1.680 -1.695 2.540", "H 0.161 -0.382 -1.723", "H 1.290 -1.515 -1.308", "H 3.645 -0.736 1.096", "H 2.695 -1.258 3.248", "H 3.230 1.014 2.686", "H 1.547 0.052 -0.925", "H 1.098 2.624 -0.164", "H 0.008 2.696 -1.452", "H -0.316 3.481 0.007", "H -2.234 -1.605 -1.270", "H -0.397 1.737 -0.028", "H -2.051 -0.718 -2.517", "H -0.809 -2.966 -0.094", "H -0.208 -2.302 2.947", "H -0.944 3.031 -3.573", "H -0.453 1.571 -3.239"], "saddle 4": ["N -0.425 -0.642 -2.298", "Si -0.411 0.131 -0.740", "N 1.429 -0.018 -0.246", "N -2.249 0.754 -0.707", "O -0.756 1.557 1.659", "Si 0.031 2.992 1.842", "F -0.301 -0.602 2.846", "F -0.068 1.729 -1.103", "N 2.193 -2.798 -0.628", "O -2.966 -1.174 -3.392", "O -0.829 -1.076 0.328", "O 2.243 -0.100 2.661", "H 0.008 -0.106 -3.051", "H -0.018 -1.578 -2.309", "H 1.751 -1.009 -0.400", "H 2.032 0.595 -0.802", "H -2.917 -0.021 -0.719", "H -2.393 1.269 0.169", "H -0.697 4.001 1.038", "H 0.037 3.412 3.269", "H 1.440 2.919 1.377", "H -2.488 1.384 -1.478", "H 3.173 -2.987 -0.855", "H 1.635 -3.222 -1.372", "H 1.986 -3.324 0.225", "H -0.578 0.760 2.258", "H -3.533 -1.423 -2.648", "H -2.080 -0.984 -2.978", "H -0.594 -0.992 1.289", "H 1.641 0.182 0.745", "H 1.284 -0.315 2.826", "H 2.419 0.689 3.192"], "the products' complex": ["N 0.569 -1.892 -3.456", "Si 0.253 -1.102 -1.982", "N 2.143 -1.139 -1.505", "N -1.611 -0.846 -2.445", "O 2.136 0.402 0.983", "Si 1.578 1.952 0.984", "F 0.727 -1.504 1.744", "F 0.368 0.543 -1.890", "N -1.127 1.886 3.804", "O -2.571 0.705 -0.145", "O -0.212 -1.873 -0.609", "O -1.624 -0.320 2.187", "H -0.150 -2.133 -4.132", "H 1.477 -2.263 -3.720", "H 2.303 -0.592 -0.641", "H 2.494 -2.087 -1.335", "H -2.065 -0.315 -1.678", "H -1.758 -0.321 -3.312", "H 0.124 2.024 0.699", "H 1.822 2.608 2.297", "H 2.329 2.692 -0.059", "H -2.120 -1.730 -2.540", "H -1.740 1.939 4.621", "H -1.255 2.758 3.285", "H -0.168 1.898 4.158", "H 1.567 -0.350 1.369", "H -2.082 1.534 -0.262", "H -2.202 0.321 0.696", "H 0.239 -1.765 0.277", "H 2.742 -0.727 -2.228", "H -0.751 -0.765 2.057", "H -1.436 0.464 2.780"], "intermediate 4": ["N 0.400 0.346 -1.316", "Si -0.052 -0.847 0.144", "N 1.656 -0.450 1.013", "N -0.393 -2.158 1.566", "O -1.523 -1.297 -0.624", "Si -1.942 -2.431 -1.717", "F 2.578 1.756 -0.371", "F 0.824 -2.077 -0.683", "N -3.351 1.179 0.673", "O 4.723 2.723 -1.448", "O -0.719 0.415 1.075", "O 0.638 2.830 1.139", "H 0.604 -0.165 -2.179", "H -0.389 0.965 -1.518", "H 2.152 0.344 0.559", "H 2.294 -1.250 1.001", "H -1.391 -2.155 1.797", "H -0.158 -3.113 1.279", "H -3.396 -2.296 -1.988", "H -1.691 -3.810 -1.218", "H -1.214 -2.265 -3.005", "H 0.103 -1.985 2.445", "H -3.621 1.987 1.238", "H -4.014 0.432 0.895", "H 3.895 2.371 -1.015", "H -3.520 1.434 -0.303", "H 1.220 0.956 -1.121", "H 4.933 3.534 -0.962", "H -1.678 0.641 0.897", "H 1.528 -0.177 1.992", "H 1.410 2.557 0.589", "H 0.095 2.006 1.166"]}, "run_times": ["search by a learned potential (OrbMol-v2) plus a model of solvation (32 atoms): 702 s on 32 vCPUs (AMD EPYC).", "convergence of saddles, with the descents to their ends, by B3LYP-D4 in C-PCM water, in PySCF, 11 runs (32 atoms): 387 to 2,204 s each on 16 vCPUs (AMD EPYC, Intel Xeon).", "relaxation of the lowest candidates by B3LYP-D4 in C-PCM water, in PySCF, 7 runs (32 atoms): 46 to 961 s each on 16 vCPUs (AMD EPYC, Intel Xeon).", "vibrations by B3LYP-D4 in C-PCM water, in PySCF, 11 runs (32 atoms): 565 to 1,013 s each on 32 vCPUs (AMD EPYC, Intel Xeon).", "def2-TZVPD single points in PySCF, in four functionals in SMD water, and in ωB97M-V also in C-PCM and a vacuum, 15 runs (32 atoms): 629 to 994 s each on 8 vCPUs (AMD EPYC, Intel Xeon).", "search by a learned potential (OrbMol-v2) plus a model of solvation, 3 runs (11 to 17 atoms): 122 to 483 s each on 16 vCPUs (AMD EPYC).", "relaxation of the lowest candidates by B3LYP-D4 in C-PCM water, in PySCF, 5 runs (2 to 17 atoms): 12 to 290 s each on 4 vCPUs (AMD EPYC, Intel Xeon).", "vibrations by B3LYP-D4 in C-PCM water, in PySCF, 2 runs (15 to 17 atoms): 116 to 161 s each on 16 vCPUs (AMD EPYC).", "search by a learned potential (OrbMol-v2) plus a model of solvation, 2 runs (2 to 6 atoms): 11 to 18 s each on 4 vCPUs (AMD EPYC).", "vibrations by B3LYP-D4 in C-PCM water, in PySCF, 3 runs (2 to 11 atoms): 7 to 154 s each on 4 vCPUs (AMD EPYC).", "def2-TZVPD single points in PySCF, in four functionals in SMD water, and in ωB97M-V also in C-PCM and a vacuum, 5 runs (2 to 17 atoms): 11 to 226 s each on 4 vCPUs (AMD EPYC)."]}